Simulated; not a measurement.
{"series": "A molecule breaks one of a surface atom's bonds (the etchant: HF; the surface: amorphous SiO₂ with 4.1 OH per nm²; the site: 1; the bond: to OH; the atom's end groups: (OH); the atom's bonds to the solid: 3)", "what_changes": "the proton's relay", "about": "These values are gathered from the members' own records, and the series may have further members that aren't given here. A pair of members is compared in the methods that have both. The methods disagree on it if two put it in opposite orders, each by more than any stated margin, and it's otherwise too close to tell if one is within that margin. Signs are counted likewise. A percentage is null where the mean size is within the margin. Agreement between methods doesn't show that they're right.", "quantities": [{"quantity": "the barrier from the lowest earlier minimum on the surface to the saddle, in eV"}, {"quantity": "the largest rise on the whole way from the reactants to the products, any desorption included, in eV", "methods_and_checks": ["Plane-wave PAW DFT on slabs in the DFT code, with no zero-point terms. A learned potential proposed the structures, r²SCAN+rVV10 converged them, and any other method is a single point on those. Where 17 saddles from the same search were set against experiments, mostly for small molecules on silicon and metals, r²SCAN+rVV10's energy from the gas was off by 0.38 eV on average (70% of their mean size), and too low in 16. Against seven measured activation energies of eliminations from silanes, halodisilanes and germanes in the gas, r²SCAN+rVV10 with zero-point terms was off by 0.18 eV on average (8%), and missed our mark on the changes between like reactions (0.28 eV off, or about 100% of their mean size). On those molecules ωB97M-V (7%) and CCSD(T) (5%) met our marks. The highest step of one atom's removal didn't predict the measured activation energies of eight whole etches of Si and SiO₂, and missed our mark. Three of those, all by halogens or their atoms, had a stage for which no path to a stable product was found, and the other five were off by 0.8 eV on average (about 80%). RPBE has no dispersion term, so can put a state that dispersion binds, as it does a large adsorbed molecule, far too high. The methods' agreement is therefore also counted without it. A value “on a cluster” is a hybrid's on the slab, corrected to the named method on a cluster that is cut from it, and so isn't independent of that hybrid's."], "members": [{"member": "HF", "note": "Its own record lists a doubt. It includes the relay's own desorption.", "r²SCAN+rVV10": 1.3, "CCSD(T) on a cluster": 1.38, "HSE06-D3(BJ)": 1.4, "rev-vdW-DF2": 1.28, "RPBE": 1.5, "ωB97M-V": 1.23}, {"member": "H₂O", "note": "Its own record lists a doubt.", "r²SCAN+rVV10": 1.19, "CCSD(T) on a cluster": 1.32, "HSE06-D3(BJ)": 1.33, "rev-vdW-DF2": 1.22, "RPBE": 1.38, "ωB97M-V": 1.23}, {"member": "MeOH", "note": "Its own record lists a doubt. It includes the relay's own desorption. In r²SCAN+rVV10 its surface after the step lies 0.20 eV above the lowest product found, so a better way to the gas may need up to that much less.", "r²SCAN+rVV10": 1.44, "CCSD(T) on a cluster": 1.17, "HSE06-D3(BJ)": 1.38, "rev-vdW-DF2": 1.41, "RPBE": 1.35, "ωB97M-V": 1.22}, {"member": "NH₃", "note": "Its own record lists a doubt. In its adsorbed complex a proton is shared or has passed to a base. It includes the relay's own desorption.", "r²SCAN+rVV10": 1.48, "CCSD(T) on a cluster": 1.18, "HSE06-D3(BJ)": 1.47, "rev-vdW-DF2": 1.51, "RPBE": 1.24, "ωB97M-V": 1.28}, {"member": "a group of the surface", "note": "Its own record lists a doubt.", "r²SCAN+rVV10": 0.69, "CCSD(T) on a cluster": 0.85, "HSE06-D3(BJ)": 0.86, "rev-vdW-DF2": 0.74, "RPBE": 0.96, "ωB97M-V": 0.77}, {"member": "none", "note": "Its own record lists a doubt.", "r²SCAN+rVV10": 1.31, "CCSD(T) on a cluster": 1.48, "HSE06-D3(BJ)": 1.38, "rev-vdW-DF2": 1.26, "RPBE": 1.39, "ωB97M-V": 1.37}], "agreement": {"margin": 0.03, "all methods but CCSD(T) on a cluster and RPBE": {"on_each_member's_sign": {"agree": 6, "disagree": 0}, "on_each_pair's_order": {"agree": 9, "disagree": 2, "too_close_to_tell": 4}}, "all methods": {"on_each_member's_sign": {"agree": 6, "disagree": 0}, "on_each_pair's_order": {"agree": 5, "disagree": 8, "too_close_to_tell": 2}}, "HSE06-D3(BJ) against r²SCAN+rVV10": {"on_each_member's_sign": {"agree": 6, "disagree": 0}, "on_each_pair's_order": {"agree": 12, "disagree": 0, "too_close_to_tell": 3}, "mean_difference": 0.0683, "mean_absolute_difference_as_percent_of_the_mean_size": 7.4, "mean_absolute_difference_in_changes_between_members_as_percent_of_their_mean_size": 34.6}, "rev-vdW-DF2 against r²SCAN+rVV10": {"on_each_member's_sign": {"agree": 6, "disagree": 0}, "on_each_pair's_order": {"agree": 14, "disagree": 0, "too_close_to_tell": 1}, "mean_difference": 0.00167, "mean_absolute_difference_as_percent_of_the_mean_size": 2.8, "mean_absolute_difference_in_changes_between_members_as_percent_of_their_mean_size": 15.5}, "ωB97M-V against r²SCAN+rVV10": {"on_each_member's_sign": {"agree": 6, "disagree": 0}, "on_each_pair's_order": {"agree": 9, "disagree": 2, "too_close_to_tell": 4}, "mean_difference": -0.0517, "mean_absolute_difference_as_percent_of_the_mean_size": 9.0, "mean_absolute_difference_in_changes_between_members_as_percent_of_their_mean_size": 50.7}, "CCSD(T) on a cluster against r²SCAN+rVV10": {"on_each_member's_sign": {"agree": 6, "disagree": 0}, "on_each_pair's_order": {"agree": 7, "disagree": 6, "too_close_to_tell": 2}, "mean_difference": -0.005, "mean_absolute_difference_as_percent_of_the_mean_size": 15.0, "mean_absolute_difference_in_changes_between_members_as_percent_of_their_mean_size": 78.3}, "RPBE against r²SCAN+rVV10": {"on_each_member's_sign": {"agree": 6, "disagree": 0}, "on_each_pair's_order": {"agree": 6, "disagree": 6, "too_close_to_tell": 3}, "mean_difference": 0.0683, "mean_absolute_difference_as_percent_of_the_mean_size": 14.4, "mean_absolute_difference_in_changes_between_members_as_percent_of_their_mean_size": 74.9}}}, {"quantity": "the saddle's energy from the gas, in eV"}, {"quantity": "the adsorption energy, in eV", "methods_and_checks": ["Plane-wave PAW DFT on slabs in the DFT code, with no zero-point terms. A learned potential proposed the structures, r²SCAN+rVV10 converged them, and any other method is a single point on those. Where 17 saddles from the same search were set against experiments, mostly for small molecules on silicon and metals, r²SCAN+rVV10's energy from the gas was off by 0.38 eV on average (70% of their mean size), and too low in 16. Against seven measured activation energies of eliminations from silanes, halodisilanes and germanes in the gas, r²SCAN+rVV10 with zero-point terms was off by 0.18 eV on average (8%), and missed our mark on the changes between like reactions (0.28 eV off, or about 100% of their mean size). On those molecules ωB97M-V (7%) and CCSD(T) (5%) met our marks. The highest step of one atom's removal didn't predict the measured activation energies of eight whole etches of Si and SiO₂, and missed our mark. Three of those, all by halogens or their atoms, had a stage for which no path to a stable product was found, and the other five were off by 0.8 eV on average (about 80%). RPBE has no dispersion term, so can put a state that dispersion binds, as it does a large adsorbed molecule, far too high. The methods' agreement is therefore also counted without it. A value “on a cluster” is a hybrid's on the slab, corrected to the named method on a cluster that is cut from it, and so isn't independent of that hybrid's."], "members": [{"member": "HF", "note": "Its own record lists a doubt.", "r²SCAN+rVV10": -1.47, "CCSD(T) on a cluster": -1.24, "HSE06-D3(BJ)": -1.36, "rev-vdW-DF2": -1.37, "RPBE": -0.82, "ωB97M-V": -1.27}, {"member": "H₂O", "note": "Its own record lists a doubt.", "r²SCAN+rVV10": -1.41, "CCSD(T) on a cluster": -1.16, "HSE06-D3(BJ)": -1.3, "rev-vdW-DF2": -1.32, "RPBE": -0.77, "ωB97M-V": -1.21}, {"member": "MeOH", "note": "Its own record lists a doubt.", "r²SCAN+rVV10": -1.54, "CCSD(T) on a cluster": -1.29, "HSE06-D3(BJ)": -1.42, "rev-vdW-DF2": -1.47, "RPBE": -0.81, "ωB97M-V": -1.33}, {"member": "NH₃", "note": "Its own record lists a doubt. In its adsorbed complex a proton is shared or has passed to a base.", "r²SCAN+rVV10": -1.83, "CCSD(T) on a cluster": -1.53, "HSE06-D3(BJ)": -1.75, "rev-vdW-DF2": -1.81, "RPBE": -1.2, "ωB97M-V": -1.61}, {"member": "a group of the surface", "note": "Its own record lists a doubt.", "r²SCAN+rVV10": -0.78, "CCSD(T) on a cluster": -0.68, "HSE06-D3(BJ)": -0.74, "rev-vdW-DF2": -0.74, "RPBE": -0.46, "ωB97M-V": -0.7}, {"member": "none", "note": "Its own record lists a doubt.", "r²SCAN+rVV10": -0.72, "CCSD(T) on a cluster": -0.6}]}, {"quantity": "the reaction energy, in eV", "methods_and_checks": ["Plane-wave PAW DFT on slabs in the DFT code, with no zero-point terms. A learned potential proposed the structures, r²SCAN+rVV10 converged them, and any other method is a single point on those. Where 17 saddles from the same search were set against experiments, mostly for small molecules on silicon and metals, r²SCAN+rVV10's energy from the gas was off by 0.38 eV on average (70% of their mean size), and too low in 16. Against seven measured activation energies of eliminations from silanes, halodisilanes and germanes in the gas, r²SCAN+rVV10 with zero-point terms was off by 0.18 eV on average (8%), and missed our mark on the changes between like reactions (0.28 eV off, or about 100% of their mean size). On those molecules ωB97M-V (7%) and CCSD(T) (5%) met our marks. The highest step of one atom's removal didn't predict the measured activation energies of eight whole etches of Si and SiO₂, and missed our mark. Three of those, all by halogens or their atoms, had a stage for which no path to a stable product was found, and the other five were off by 0.8 eV on average (about 80%). RPBE has no dispersion term, so can put a state that dispersion binds, as it does a large adsorbed molecule, far too high. The methods' agreement is therefore also counted without it. A value “on a cluster” is a hybrid's on the slab, corrected to the named method on a cluster that is cut from it, and so isn't independent of that hybrid's. A relay comes back unchanged, so it can't change this energy. Any differences here only show which forms of the surface and the product each case's search found."], "members": [{"member": "HF", "note": "Its own record lists a doubt. It's to the lowest product found. The path's own is -0.16 eV in r²SCAN+rVV10.", "r²SCAN+rVV10": -0.3, "CCSD(T) on a cluster": -0.31, "HSE06-D3(BJ)": -0.24, "rev-vdW-DF2": -0.25, "RPBE": -0.33, "ωB97M-V": -0.29}, {"member": "H₂O", "note": "Its own record lists a doubt. It's to the lowest product found. The path's own is -0.29 eV in r²SCAN+rVV10. ", "r²SCAN+rVV10": -0.34, "CCSD(T) on a cluster": -0.35, "HSE06-D3(BJ)": -0.29, "rev-vdW-DF2": -0.3, "RPBE": -0.38, "ωB97M-V": -0.33}, {"member": "MeOH", "note": "Its own record lists a doubt. It's to the lowest product found. The path's own is -0.10 eV in r²SCAN+rVV10.", "r²SCAN+rVV10": -0.3, "CCSD(T) on a cluster": -0.31, "HSE06-D3(BJ)": -0.24, "rev-vdW-DF2": -0.25, "RPBE": -0.33, "ωB97M-V": -0.29}, {"member": "NH₃", "note": "Its own record lists a doubt. In its adsorbed complex a proton is shared or has passed to a base.", "r²SCAN+rVV10": -0.34, "CCSD(T) on a cluster": -0.35, "HSE06-D3(BJ)": -0.29, "rev-vdW-DF2": -0.3, "RPBE": -0.38, "ωB97M-V": -0.33}, {"member": "a group of the surface", "note": "Its own record lists a doubt.", "r²SCAN+rVV10": -0.34, "CCSD(T) on a cluster": -0.34, "HSE06-D3(BJ)": -0.29, "rev-vdW-DF2": -0.3, "RPBE": -0.38, "ωB97M-V": -0.33}, {"member": "none", "note": "Its own record lists a doubt.", "r²SCAN+rVV10": -0.34, "CCSD(T) on a cluster": -0.35, "HSE06-D3(BJ)": -0.29, "rev-vdW-DF2": -0.3, "RPBE": -0.38, "ωB97M-V": -0.33}], "agreement": {"margin": 0.03, "all methods but CCSD(T) on a cluster and RPBE": {"on_each_member's_sign": {"agree": 6, "disagree": 0}, "on_each_pair's_order": {"agree": 8, "disagree": 0, "too_close_to_tell": 7}}, "all methods": {"on_each_member's_sign": {"agree": 6, "disagree": 0}, "on_each_pair's_order": {"agree": 6, "disagree": 0, "too_close_to_tell": 9}}, "HSE06-D3(BJ) against r²SCAN+rVV10": {"on_each_member's_sign": {"agree": 6, "disagree": 0}, "on_each_pair's_order": {"agree": 8, "disagree": 0, "too_close_to_tell": 7}, "mean_difference": 0.0533, "mean_absolute_difference_as_percent_of_the_mean_size": 16.3, "mean_absolute_difference_in_changes_between_members_as_percent_of_their_mean_size": null}, "rev-vdW-DF2 against r²SCAN+rVV10": {"on_each_member's_sign": {"agree": 6, "disagree": 0}, "on_each_pair's_order": {"agree": 8, "disagree": 0, "too_close_to_tell": 7}, "mean_difference": 0.0433, "mean_absolute_difference_as_percent_of_the_mean_size": 13.3, "mean_absolute_difference_in_changes_between_members_as_percent_of_their_mean_size": null}, "ωB97M-V against r²SCAN+rVV10": {"on_each_member's_sign": {"agree": 6, "disagree": 0}, "on_each_pair's_order": {"agree": 8, "disagree": 0, "too_close_to_tell": 7}, "mean_difference": 0.01, "mean_absolute_difference_as_percent_of_the_mean_size": 3.1, "mean_absolute_difference_in_changes_between_members_as_percent_of_their_mean_size": null}, "CCSD(T) on a cluster against r²SCAN+rVV10": {"on_each_member's_sign": {"agree": 6, "disagree": 0}, "on_each_pair's_order": {"agree": 6, "disagree": 0, "too_close_to_tell": 9}, "mean_difference": -0.00833, "mean_absolute_difference_as_percent_of_the_mean_size": 2.6, "mean_absolute_difference_in_changes_between_members_as_percent_of_their_mean_size": null}, "RPBE against r²SCAN+rVV10": {"on_each_member's_sign": {"agree": 6, "disagree": 0}, "on_each_pair's_order": {"agree": 8, "disagree": 0, "too_close_to_tell": 7}, "mean_difference": -0.0367, "mean_absolute_difference_as_percent_of_the_mean_size": 11.2, "mean_absolute_difference_in_changes_between_members_as_percent_of_their_mean_size": null}}}]}